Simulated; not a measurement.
{"formula": "Zr13Pt2", "space_group": "P-1", "property": "plasma frequency and Fermi velocity", "method": {"name": "r²SCAN", "program": "The DFT code and BoltzTraP2 26.3.1", "known_error": "In our tests on 28 metals, its plasma frequencies missed the measured ones by 13% in the median and were mostly too high, most of all in the magnets Fe and FeSn, at 1.7 and 2.6 times the measured."}, "notes": ["BoltzTraP2 interpolated the bands from 7262 irreducible k-points. The sums over the Fermi surface are at 300 K, without spin–orbit coupling. The plasma frequency is Drude's, unscreened. All electrons are taken to have one mean free path λ, which isn't calculated. Correlations that make electrons heavier are left out."], "structure": {"cell": {"a": 5.705, "b": 7.541, "c": 8.501, "alpha": 67.66, "beta": 78.91, "gamma": 82.21}, "sites": [["Zr", "1a", 0, 0, 0], ["Zr", "2i", 0.0522, 0.4266, 0.7115], ["Zr", "2i", 0.217, 0.1798, 0.2235], ["Zr", "2i", 0.2531, 0.5946, 0.9465], ["Zr", "2i", 0.2826, 0.9991, 0.6486], ["Zr", "2i", 0.4608, 0.3668, 0.4201], ["Zr", "2i", 0.486, 0.7908, 0.1402], ["Pt", "2i", 0.1405, 0.7814, 0.4294]], "relaxed_in": "r²SCAN", "starting_structure": "a calculated one from the Alexandria database"}, "values": {"plasma_frequency_eV": 2.22, "rms_fermi_velocity_1e5_m_per_s": 2.05, "resistivity_times_mean_free_path_1e-16_ohm_m2": 22.2, "lowest_plasma_frequency_eV": 2.04, "highest_plasma_frequency_eV": 2.41, "resistivity_times_mean_free_path_along_best_axis_1e-16_ohm_m2": 19.0, "resistivity_times_mean_free_path_along_worst_axis_1e-16_ohm_m2": 25.7}, "ground_state": {"method": "r²SCAN", "program": "dft", "energy_above_hull_meV_per_atom": 68, "magnetic_order": "none"}, "notes_on_the_results": {"notes": ["The plasma frequency is 2.41 eV at 3° from b, 2.20 at 8° from the normal to the bc plane and 2.04 at 17° from the normal to the ab plane, with a root mean square of 2.22. On their own k-mesh, these sums have 0.99 states per eV and atom at the Fermi level.", "The resistivity times λ is 19.0 × 10⁻¹⁶ Ω m² along b, 23.0 at 19° from the normal to the bc plane and 25.7 at 23° from [1−11], with a harmonic mean of 22.2."]}, "run_times": {"this_property": ["r²SCAN single point with band energies, 18 runs (15 atoms, 168 k-points): from 38 s (bands at 320 k-points) to 1.8 min (bands at 908 k-points) on 16 vCPUs (Intel Xeon), summing to 22 min.", "BoltzTraP2, band interpolation and Boltzmann transport, 4 runs (15 atoms, 12 bands): from 3 s (122 irreducible k-points) to 34 s (2,522 irreducible k-points) on 4 vCPUs (AMD EPYC), summing to 46 s.", "BoltzTraP2, band interpolation and Boltzmann transport (15 atoms, 12 bands, 7,262 irreducible k-points): 1.7 min on 32 vCPUs (AMD EPYC).", "Together these used 6.8 vCPU-hours."]}}